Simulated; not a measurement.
{"formula": "CuCl", "space_group": "F-43m", "property": "the optical frequencies, with the atoms that move in each", "method": {"name": "lattice dynamics at Γ, starting from the crystal as relaxed in PBE", "program": "our DFT code", "run_in": "PBE", "as_run": ["Our DFT code calculated the vibrations at Γ by perturbation theory in PBE, for the relaxed crystal."], "in_general": "The harmonic frequencies at the zone centre of the primitive cell are calculated in the ground state's own method and magnetic order, for a metal or an insulator. They leave out the longitudinal shift, anharmonicity and the rest of the zone, so they can't show that a crystal is stable. Against 15 or more crystals' measurements, r²SCAN's and HSE06's highest frequency was typically 2 or 3% off, more if soft. Our DFT code gives the force constants, or VASP the forces on displaced atoms, from which our own scripts take them. The scripts impose the crystal's symmetry and the acoustic sum rule, and find the modes."}, "notes": ["Our DFT code calculated the vibrations at Γ by perturbation theory in PBE, for the relaxed crystal."], "structure": {"cell": {"a": 5.423}, "sites": [["Cu", "4a", 0, 0, 0], ["Cl", "4c", 0.25, 0.25, 0.25]], "relaxed_in": "PBE", "starting_structure": "a measured one from the Crystallography Open Database"}, "values": {"lowest_optical_vibration_at_Γ_in_cm⁻¹": 132, "highest_vibration_at_Γ_without_the_longitudinal_shift_in_cm⁻¹": 132}, "notes_on_the_results": {"notes": ["Optical vibrations at Γ in cm⁻¹: 132 (×3). Its kinetic energy is 64% Cl and 36% Cu. In a polar crystal these are the transverse frequencies.", "Each element's frequency in cm⁻¹, if one of its atoms moved in every primitive cell, all in step, with the other atoms held, as a root mean square over sites and directions: Cu 79 and Cl 106. That leaves out the forces between an atom and its own copies, the nearest 3.8 Å away, so an atom that moved alone could be far faster. The root mean square of all the frequencies at Γ, with the three acoustic ones as zero, is 93 cm⁻¹."]}, "run_times": {"this_calculation": ["Our DFT code, PBE DFPT Γ-point phonons with their ground state (2 atoms, 1,024 k-points): 10 s on 4 vCPUs (Intel Xeon)."]}}